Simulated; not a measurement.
{"step": "H in the O vacancy → the vacancy + H on a nearby anion, in a cell of charge +1", "site": "a vacancy of O", "place": "3.8 Å into the ZnO from interface 1, ZnO(11-20) under amorphous Al₂O₃", "stack": "amorphous Al₂O₃ on ZnO(11-20)", "series": ["the reactions of one O vacancy (at O96, a vacancy of O) in a stack of amorphous Al₂O₃ on ZnO(11-20), by the reagent", "the step H in the O vacancy → the vacancy + H on a nearby anion, in a cell of charge +1, at the O vacancy of ZnO in a stack of amorphous Al₂O₃ on ZnO(11-20), by its depth at interface 1, ZnO(11-20) under amorphous Al₂O₃"], "model": "The clean cell has 253 atoms and is 11.2 × 10.4 Å in the plane. It repeats 13 Å of ZnO and 12 Å of amorphous Al₂O₃, with no vacuum. The periodic stack has 13 Å of ZnO(11-20), at its own lattice, and 12 Å of amorphous Al₂O₃, with two abrupt interfaces and no hydrogen. The glass was melted and quenched between the crystal's faces, with springs to keep the crystal whole, on the learned potential NEP89, and then annealed on the learned potential PET-MAD, while a restraint kept the layers from polarising along the normal. This one was chosen from 8 that r²SCAN relaxed, by their energies, gaps, built-in fields and odd coordinations. r²SCAN aged it by keeping whichever of 210 local disturbances lowered it without ordering the glass further, and relaxed its atoms and its period. One that lowered it by 0.3 eV, at rough settings, wasn't kept. It is one model of many possible local structures. The disorder of so small a cell leaves a built-in field of about 0.7 V/nm in the film, in HSE06, which shifts its levels with depth.", "method": "Plane-wave PAW DFT in our DFT code, with waves that fade out about a cutoff of 510 eV and end at 561, the one k-point (¼, ¼, ¼) and 0.01 eV of Gaussian smearing. A model of springs sketched routes for this step, with its possible partners and the sides from which they meet. A learned potential followed those, and proposed 4 routes. The meta-GGA r²SCAN took a single point at each one's top, and relaxed the ends of each, with all atoms free in a fixed lattice. It ran a climbing-image nudged elastic band of five inner images on 3 of them, and the one with about the lowest top is given, with a preference for the named bonds and for low ends. The screened hybrid HSE06 then relaxed that route's ends and band again. The values in the double range-separated hybrid HISS are single points on HSE06's structures. A charge's periodic images are removed by this study's own solution of Komsa and Pasquarello's model for layered dielectrics. A band edge is the bulk's in the same functional, lined up by the potential in its layer. Every functional's start, top and end were solved with a search for lower electronic states. This is one step at one site of one model, and another mechanism can be lower. The energies have no vibrations, tunnelling or temperature.", "known_errors": "Against 10 measured activation energies of H₂'s reaction with dangling bonds and of the H's loss, with zero-point terms, HSE06 was 0.35 eV off on average (16% of their size). That missed our marks, but beat predicting no change between like cases. The others' mean misses were: HISS 0.36 eV (17%), r²SCAN 0.39 eV (18%). At the Si and Ge of a channel, its barriers counted from H₂ in the gas were on average 0.33 eV too low (21%), and its energies to free an H atom 0.48 eV too high (18%). Some of the measured barriers count from H₂ dissolved in the oxide, which could move that first error by 0.1 eV (6%) either way. Those are all in Si, SiGe, SiC or SiO₂, and no other material's, passivant's or step's energy was checked. In 162 cases drawn at random, a wider search from another seed found a top over 0.1 eV lower in r²SCAN for 11, by up to 1.05 eV (65% of its barrier). In 124 cases, VASP's r²SCAN barrier on the same structures differed by 0.01 eV on average (0.9%).", "notes": ["In r²SCAN another route's end, with the products placed otherwise, lies 0.12 eV under this one's, so the barrier from there is that much higher.", "The two paths differ in whether Zn48–H254 and Zn52–H254 change, so some of the functionals' spread may come from that."], "conventions": "The reaction energy is the end's less the start's. Each is this route's own local minimum, with the reactants or the products side by side, and their lowest form can lie well under it. Atoms keep their numbers in the clean stack, but for added ones and the site's own H, which follow those, and z runs across the layers. Each near atom is given in one periodic image, so a bond may cross the cell's edge. An IAO charge is an atom's charge in our DFT code's intrinsic atomic orbitals. This thin cell's gap is wider than the bulk's, so it can hold a carrier on atoms that it would leave in a thick layer.", "bonds_in_HSE06": {"broken": ["Zn42–O100"], "formed": ["Zn34–Zn42", "Zn42–Zn48", "Zn42–Zn52", "O100–H254"]}, "barrier_eV": {"HSE06": 2.03, "HISS": 2.32, "r²SCAN": 1.94}, "reverse_barrier_eV": {"HSE06": 1.25, "HISS": 1.34, "r²SCAN": 1.21}, "reaction_energy_eV": {"HSE06": 0.78, "HISS": 0.98, "r²SCAN": 0.74}, "agreement_of_the_functionals": {"spread_of_the_barrier": "0.38 eV, or 19% of HSE06's barrier", "all_give_the_reaction_energy_one_sign": true}, "paths": {"HSE06": {"distance_along_it_angstrom": [0.0, 0.87, 1.75, 2.31, 3.02, 3.69, 4.33], "uncorrected_energy_eV": [0.0, 0.41, 2.02, 1.18, 0.94, 0.82, 0.77], "lengths_angstrom": {"Zn34–Zn42": [3.48, 3.62, 3.3, 2.93, 2.64, 2.58, 2.62], "Zn42–Zn48": [3.22, 3.2, 3.06, 2.93, 2.85, 2.78, 2.78], "Zn42–Zn52": [3.37, 3.31, 3.18, 3.06, 3.03, 2.96, 2.81], "Zn42–O100": [1.94, 1.97, 2.11, 2.32, 2.86, 2.98, 2.77], "Zn42–H254": [1.94, 1.83, 1.74, 1.97, 2.01, 2.05, 2.09], "O100–H254": [3.03, 2.39, 1.4, 0.98, 0.96, 0.96, 0.97]}}, "r²SCAN": {"distance_along_it_angstrom": [0.0, 0.77, 1.66, 2.24, 2.86, 3.53, 4.16], "uncorrected_energy_eV": [0.0, 0.38, 1.94, 1.18, 0.94, 0.79, 0.73], "lengths_angstrom": {"Zn34–Zn42": [3.53, 3.58, 3.23, 2.85, 2.61, 2.55, 2.58], "Zn42–Zn48": [3.18, 3.13, 2.98, 2.85, 2.77, 2.71, 2.7], "Zn42–Zn52": [3.32, 3.25, 3.13, 3.0, 2.95, 2.87, 2.75], "Zn42–O100": [1.94, 1.97, 2.13, 2.4, 2.86, 2.98, 2.78], "Zn42–H254": [1.93, 1.8, 1.72, 1.97, 1.99, 2.04, 2.09], "Zn48–H254": [1.89, 1.89, 2.22, 2.55, 2.85, 3.26, 3.46], "Zn52–H254": [1.93, 1.83, 2.23, 2.59, 2.95, 3.44, 3.87], "O100–H254": [2.98, 2.38, 1.4, 0.99, 0.97, 0.96, 0.97]}}}, "hydrogen's_vibrations_in_r²SCAN": {"moving_atoms_with_all_others_held": ["H254"], "harmonic_modes_per_cm": {"start": [642, 858, 906], "top": ["1340i", 739, 1335], "end": [675, 883, 3483]}, "zero_point_energy_to_add_eV": {"barrier": {"H": -0.021, "D": -0.015}, "reverse_barrier": {"H": -0.184, "D": -0.13}, "reaction_energy": {"H": 0.163, "D": 0.116}}}, "rates": {"about": "Estimates as (kT/h) exp(−barrier/kT), with any zero-point term above, and with no entropy or tunnelling. They are for atoms that already lie as at that end, so the supply of a reactant isn't in them. A barrier under 0.15 eV has none, nor has a path with no top between its ends, or an end that is held or that lies over a dip. The isotope ratio is from the harmonic partition functions of the modes above. An error of 0.1 eV is a factor of 18 at 125 °C, and of 6 at 400 °C.", "forward at 125 °C": {"log10_per_second": {"HSE06": -12.5, "HISS": -16.2, "r²SCAN": -11.4}, "spread_in_decades": 4.8, "rate_over_that_with_D_for_every_moving_H": 1.4}, "forward at 400 °C": {"log10_per_second": {"HSE06": -1.9, "HISS": -4.1, "r²SCAN": -1.2}, "spread_in_decades": 2.9, "rate_over_that_with_D_for_every_moving_H": 1.4}, "reverse at 125 °C": {"log10_per_second": {"HSE06": -0.6, "HISS": -1.7, "r²SCAN": -0.1}, "spread_in_decades": 1.6, "rate_over_that_with_D_for_every_moving_H": 5.1}, "reverse at 400 °C": {"log10_per_second": {"HSE06": 5.2, "HISS": 4.5, "r²SCAN": 5.5}, "spread_in_decades": 1.0, "rate_over_that_with_D_for_every_moving_H": 2.7}}, "electrons_in_HSE06": {"gap of ZnO, eV": 2.52, "start": {"iao_charges": {"H254": -0.64, "Zn52": 1.44, "Zn42": 1.42, "Zn48": 1.42, "Zn34": 1.42, "O100": -1.44}, "localised orbitals over the valence edge of ZnO": [{"eV": 4.97, "spin": "both", "filling": 0.0, "largest_shares": {"H254": 0.07, "Zn48": 0.05, "Zn34": 0.04, "Zn52": 0.03}}]}, "top": {"iao_charges": {"H254": -0.17, "Zn52": 1.26, "Zn42": 1.3, "Zn48": 1.27, "Zn34": 1.38, "O100": -1.34}, "localised orbitals over the valence edge of ZnO": [{"eV": 0.18, "spin": "both", "filling": 1.0, "largest_shares": {"H254": 0.17, "O100": 0.16, "Zn52": 0.09, "Zn48": 0.08}}, {"eV": 3.67, "spin": "both", "filling": 0.0, "largest_shares": {"Zn34": 0.1, "H254": 0.06, "Zn42": 0.05, "Zn48": 0.04}}]}, "end": {"iao_charges": {"H254": 0.33, "Zn52": 1.2, "Zn42": 0.89, "Zn48": 1.21, "Zn34": 1.3, "O100": -1.12}, "localised orbitals over the valence edge of ZnO": [{"eV": 0.02, "spin": "both", "filling": 1.0, "largest_shares": {"Zn42": 0.18, "Zn52": 0.11, "Zn48": 0.1, "Zn34": 0.07}}, {"eV": 3.74, "spin": "both", "filling": 0.0, "largest_shares": {"Zn42": 0.07, "Zn52": 0.07, "Zn34": 0.07, "O203": 0.03}}]}}, "ends_in_HSE06": {"start": [{"atom": "H254", "bonds_angstrom": {"Zn42": 1.943}}, {"atom": "Zn52", "bonds_angstrom": {"O110": 1.935, "O105": 1.94, "O203": 2.036}, "bond_angles_degrees": [110.0, 114.5, 114.6]}, {"atom": "Zn42", "bonds_angstrom": {"O100": 1.939, "O75": 1.942, "H254": 1.943, "O83": 1.947}, "bond_angles_degrees": [102.7, 107.7, 109.4, 111.8, 112.5, 112.8]}, {"atom": "Zn48", "bonds_angstrom": {"O98": 1.92, "O71": 1.931, "O86": 1.939}, "bond_angles_degrees": [110.1, 111.2, 112.7]}, {"atom": "Zn34", "bonds_angstrom": {"O77": 1.9, "O74": 1.905, "O66": 1.915}, "bond_angles_degrees": [113.1, 115.7, 118.5]}, {"atom": "O100", "bonds_angstrom": {"Zn42": 1.939, "Zn56": 1.989, "Zn60": 1.99, "Zn50": 1.991}, "bond_angles_degrees": [106.3, 107.4, 108.3, 109.5, 111.9, 113.2]}], "end": [{"atom": "H254", "bonds_angstrom": {"O100": 0.966}}, {"atom": "Zn52", "bonds_angstrom": {"O110": 1.963, "O105": 1.973, "O203": 2.151, "Zn42": 2.812}, "bond_angles_degrees": [88.2, 105.7, 105.8, 107.7, 108.0, 137.2]}, {"atom": "Zn42", "bonds_angstrom": {"O83": 1.959, "O75": 1.989, "Zn34": 2.622, "Zn48": 2.778, "Zn52": 2.812}}, {"atom": "Zn48", "bonds_angstrom": {"O98": 1.951, "O71": 1.967, "O86": 1.986, "Zn42": 2.778}, "bond_angles_degrees": [87.4, 105.0, 105.1, 108.6, 116.0, 130.6]}, {"atom": "Zn34", "bonds_angstrom": {"O74": 1.914, "O77": 1.939, "O66": 1.957, "Zn42": 2.622}, "bond_angles_degrees": [86.3, 87.2, 107.5, 113.0, 115.7, 141.2]}, {"atom": "O100", "bonds_angstrom": {"H254": 0.966, "Zn50": 2.051, "Zn56": 2.061, "Zn60": 2.106}, "bond_angles_degrees": [92.4, 99.1, 108.4, 108.6, 114.9, 133.1]}]}, "near_atoms_in_HSE06_angstrom": {"start": {"H254": [1.14, 0.19, -0.99], "O100": [-1.53, 0.21, 0.44], "Zn42": [-0.67, 0.87, -1.16], "Zn52": [2.2, 0.82, 0.6], "Zn48": [1.19, -1.75, -1.2], "Zn60": [-0.65, 0.84, 2.12], "Zn56": [-1.6, -1.78, 0.48], "O86": [-0.66, -2.33, -1.17], "O83": [-0.62, 2.82, -1.21], "O98": [2.14, -2.38, 0.35], "O75": [-1.56, 0.26, -2.78], "O122": [-0.62, -2.39, 2.12], "O110": [2.16, 2.74, 0.37], "O250": [-0.59, 2.82, 1.94], "Zn50": [-3.42, 0.84, 0.5], "Zn40": [-1.62, -1.72, -2.8], "Zn55": [-1.6, 3.47, 0.39], "O187": [-1.77, -0.14, 3.42], "Zn47": [1.23, 3.49, -1.18], "Zn34": [2.27, 0.98, -3.01], "O105": [4.02, 0.17, 0.42], "O71": [2.12, -2.3, -2.8], "O102": [-3.46, -2.38, 0.51], "O109": [-3.45, 2.8, 0.42], "O94": [-4.37, 0.22, -1.11], "Zn36": [-3.45, 0.88, -2.74], "O66": [2.14, 2.88, -2.83], "Zn26": [-0.68, 0.92, -4.45]}, "top, those over 0.1 Å from the start": {"H254": [0.0, 0.0, 0.0], "O100": [-1.32, 0.16, 0.42], "Zn42": [-0.53, 0.95, -1.36], "Zn52": [2.05, 0.74, 0.48], "Zn48": [1.14, -1.61, -1.13], "Zn60": [-0.61, 0.86, 2.21]}, "end, those over 0.1 Å from the start": {"H254": [-1.66, 0.26, -0.47], "O100": [-1.73, 0.12, 0.49], "Zn42": [0.02, 0.93, -1.51], "Zn52": [2.11, 0.78, 0.37], "Zn48": [1.2, -1.56, -1.2], "Zn56": [-1.63, -1.94, 0.51], "O75": [-1.47, 0.3, -2.67], "Zn50": [-3.63, 0.89, 0.56], "Zn34": [2.26, 0.9, -2.87]}}, "other_routes_in_r²SCAN": ["Its top lies 0.04 eV over the given one's.", "Its top lies 0.07 eV over the given one's."], "in_a_second_code_eV": {"about": "r²SCAN single points on the same structures, over the start and uncorrected.", "VASP 6.6.1": {"top": 1.91, "end": 0.69}, "our DFT code": {"top": 1.94, "end": 0.73}}, "run_times": ["r²SCAN relaxation in our DFT code (253 atoms): 73 s on 16 vCPUs (AMD EPYC).", "r²SCAN single point with a search for lower states in our DFT code, 4 runs (253 atoms): 106 to 228 s each on 16 vCPUs (AMD EPYC, Intel Xeon, Intel Xeon 6975P-C).", "searches for saddles and their ends with a learned potential, and not DFT (253 atoms): 35 s on one shared H100.", "r²SCAN single point in our DFT code, 4 runs (253 atoms): 57 to 89 s each on 16 vCPUs (AMD EPYC 9755, Intel Xeon 6975P-C).", "r²SCAN relaxation of a reaction's end in our DFT code, 8 runs (253 atoms): 84 to 144 s each on 16 vCPUs (AMD EPYC, Intel Xeon).", "r²SCAN elastic band in our DFT code, 3 runs (253 atoms): 896 to 1,065 s each on 16 vCPUs (AMD EPYC, Intel Xeon, Intel Xeon 6975P-C).", "HSE06 relaxation in our DFT code (253 atoms): 286 s on 16 vCPUs (AMD EPYC).", "HSE06 single point with a search for lower states in our DFT code (253 atoms): 45 s on one H200.", "HSE06 relaxation of a reaction's end in our DFT code, 2 runs (253 atoms): 422 to 665 s each on 16 vCPUs (Intel Xeon).", "HSE06 elastic band in our DFT code (253 atoms): 3,673 s on 32 vCPUs (AMD EPYC).", "HSE06 single point with a search for lower states in our DFT code, 3 runs (253 atoms): 33 to 34 s each on one H100.", "HISS single point with a search for lower states in our DFT code, 3 runs (253 atoms): 48 to 51 s each on one H100.", "HISS single point with a search for lower states in our DFT code (253 atoms): 56 s on one H200.", "r²SCAN displacements of hydrogen in our DFT code, 3 runs (253 atoms): 129 to 232 s each on 16 vCPUs (AMD EPYC, AMD EPYC 9R45, Intel Xeon 6975P-C)."]}